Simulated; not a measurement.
{"formula": "Li2O", "space_group": "Pnma", "property": "electric field gradients and quadrupole couplings", "method": {"name": "r²SCAN", "program": "dft", "known_error": "In our tests on 74 crystals, 83 quadrupole couplings of various elements lay typically 10% from the measured ones, and within 25% four times in five, though small ones can be far off."}, "notes": ["The gradients are for atoms at rest. Vzz is the tensor's principal value of largest size. A coupling is the size of eQVzz/h, for the isotope's tabulated quadrupole moment Q (Stone, IAEA, INDC(NDS)-0833, 2021). A site's number counts its element's sites in the structure's order.", "The remaining notes are on the crystal's structure and ground state.", "The gap in r²SCAN is typically 20 to 30% too narrow, by our tests."], "values": {"sites": {"Li1": {"Vzz_1e21_V_per_m2": 0.145, "asymmetry": 0.51, "Vzz_axis": "at 55° to its shortest bond (to O)", "isotope": "7Li", "quadrupole_coupling_size_MHz": 0.14, "highest_NQR_line_MHz": 0.073}, "Li2": {"Vzz_1e21_V_per_m2": -0.096, "asymmetry": 0.07, "Vzz_axis": "at 55° to its shortest bond (to O)", "isotope": "7Li", "quadrupole_coupling_size_MHz": 0.093, "highest_NQR_line_MHz": 0.047}, "O": {"Vzz_1e21_V_per_m2": 0.41, "asymmetry": 0.65, "isotope": "17O", "quadrupole_coupling_size_MHz": 0.252, "highest_NQR_line_MHz": 0.071}}}, "structure": {"cell": {"a": 5.054, "b": 3.09, "c": 5.814}, "sites": [["Li", "4c", 0.0108, 0.25, 0.1589], ["Li", "4c", 0.141, 0.25, 0.58], ["O", "4c", 0.254, 0.25, 0.9006]], "relaxed_in": "r²SCAN", "starting_structure": "a calculated one from the Materials Cloud three-dimensional crystals database, as copied in the data set Massive Atomic Diversity"}, "ground_state": {"method": "r²SCAN", "program": "dft", "energy_above_hull_meV_per_atom": 89, "magnetic_order": "none"}, "notes_on_the_results": {"notes": ["The remaining notes are on the crystal's structure and ground state.", "The crystal lies 89 meV per atom above another structure of this formula, a measured one (COD 4121514) in space group Fm-3m."]}, "run_times": {"this_property": ["r²SCAN single point with electric field gradients (12 atoms, 420 k-points): 3 s on 4 vCPUs (AMD EPYC)."]}}